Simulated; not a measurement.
{"formula": "Y2TeO6", "space_group": "P2_12_12_1", "property": "Seebeck coefficient against doping and temperature", "of": {"carriers": "holes"}, "method": {"name": "Boltzmann equation at a constant relaxation time, on r²SCAN's bands with spin–orbit coupling", "program": "The DFT code and BoltzTraP2 26.3.1", "known_error": "In our only tests with gaps over 1 eV in r²SCAN, on three oxides and TiCoSb, whose gaps reach 2.2 eV, it fell short of all 14 measured coefficients, typically by a third. Our checks add no k-points between the lines that a note describes, so a value can occasionally be off by several times what they show, above all where many bands cross near an edge, as in a supercell."}, "notes": ["Each mass is that of one parabolic band with as many holes and the same conductivity or Seebeck coefficient.", "The values without an axis are for grains of all orientations side by side.", "While one sign of carrier conducts, the coefficient depends on how the relaxation time changes with energy, and not on its length. The second set of values has scattering in proportion to the density of states, which in doped crystals missed measurements by more, nearly always falling short, and sometimes had the wrong sign.", "Doping only moves the Fermi level in the static crystal's bands, which is crude at 10²¹ per cm³. Phonon drag and polarons are left out, and whether the crystal can be so doped or so heated isn't calculated.", "The remaining notes are on the crystal's structure and ground state.", "The gap in r²SCAN is typically 20 to 30% too narrow, by our tests."], "caution": "Some of these results are doubtful; see the notes after them.", "values": {"net_doping_per_cm3": [1e+18, 1e+19, 1e+20, 1e+21], "seebeck_coefficient_microvolt_per_K": {"300 K": [806, 608, 409, 208], "600 K": [840, 641, 443, 242], "900 K": [858, 660, 461, 261]}, "seebeck_coefficient_with_scattering_by_density_of_states_microvolt_per_K": {"300 K": [816, 618, 419, 220], "600 K": [852, 654, 455, 255], "900 K": [870, 672, 473, 273]}, "seebeck_coefficient_by_axis_microvolt_per_K": {"a": {"300 K": [811, 612, 413, 211], "600 K": [832, 634, 435, 233], "900 K": [855, 657, 458, 258]}, "b": {"300 K": [817, 619, 420, 219], "600 K": [848, 650, 451, 251], "900 K": [860, 662, 463, 262]}, "c": {"300 K": [791, 593, 394, 194], "600 K": [838, 640, 441, 242], "900 K": [859, 660, 462, 262]}}, "conductivity_over_relaxation_time_1e18_per_ohm_m_s": {"300 K": [0.0014, 0.014, 0.14, 1.3], "600 K": [0.00097, 0.0097, 0.097, 0.93], "900 K": [0.00075, 0.0075, 0.075, 0.72]}, "conductivity_over_relaxation_time_by_axis_1e18_per_ohm_m_s": {"a": {"300 K": [0.0015, 0.015, 0.15, 1.4], "600 K": [0.001, 0.01, 0.1, 0.95], "900 K": [0.00075, 0.0075, 0.075, 0.72]}, "b": {"300 K": [0.0014, 0.014, 0.14, 1.3], "600 K": [0.001, 0.01, 0.1, 0.98], "900 K": [0.00081, 0.008, 0.08, 0.78]}, "c": {"300 K": [0.0014, 0.014, 0.14, 1.3], "600 K": [0.00091, 0.009, 0.09, 0.85], "900 K": [0.0007, 0.007, 0.07, 0.67]}}, "fermi_level_below_the_valence_band_top_eV": {"300 K": [-0.2, -0.14, -0.08, -0.02], "600 K": [-0.44, -0.32, -0.2, -0.07], "900 K": [-0.68, -0.5, -0.32, -0.14]}, "conductivity_mass_in_electron_masses": {"300 K": [20, 20, 20, 21], "600 K": [29, 29, 29, 30], "900 K": [37, 37, 38, 39]}, "seebeck_mass_in_electron_masses": {"300 K": [11, 11, 11, 10], "600 K": [7.3, 7.3, 7.3, 6.9], "900 K": [5.6, 5.6, 5.6, 5.3]}, "highest_power_factor_over_relaxation_time_1e10_W_per_m_K2_s": {"300 K": 5.8, "600 K": 5.4, "900 K": 4.9}, "doping_at_that_power_factor_per_cm3": {"300 K": 1e+21, "600 K": 1e+21, "900 K": 1e+21}, "seebeck_coefficient_at_that_power_factor_microvolt_per_K": {"300 K": 208, "600 K": 242, "900 K": 261}, "gap_of_these_bands_eV": 4.13}, "structure": {"cell": {"a": 5.264, "b": 9.074, "c": 9.944}, "sites": [["Y", "4a", 0.02, 0.1037, 0.4619], ["Y", "4a", 0.0381, 0.2173, 0.8649], ["Te", "4a", 0.0386, 0.4949, 0.352], ["O", "4a", 0.0858, 0.8452, 0.0289], ["O", "4a", 0.1676, 0.9482, 0.2985], ["O", "4a", 0.1824, 0.6402, 0.8214], ["O", "4a", 0.1874, 0.6402, 0.2386], ["O", "4a", 0.2321, 0.1139, 0.0701], ["O", "4a", 0.2428, 0.5853, 0.4944]], "relaxed_in": "r²SCAN", "starting_structure": "a measured one from the Crystallography Open Database"}, "ground_state": {"method": "r²SCAN", "program": "dft", "energy_above_hull_meV_per_atom": 0, "magnetic_order": "none"}, "notes_on_the_results": {"notes": ["The holes are so heavy that they may hop rather than move in bands, which the calculation assumes.", "The bands have a gap of 4.13 eV, against a gap of 4.12 eV without spin–orbit coupling.", "Within 0.3 eV of their top, the valence bands have maxima at the zone-boundary point k = (0, 0, 0.5) (one valley, shared by 2 bands), at the zone-boundary point k = (0.5, 0, 0) (one valley, 0.01 eV lower), at Γ (one valley, 0.05 eV lower), at a point near k = (0.35, 0, 0) (one valley, 0.09 eV lower) and further off at other points. Here k is in the reciprocal axes of the conventional cell. Valleys with a barrier of under 15 meV between them count as one. Where two bands cross, the interpolation can make the crossing look like a valley.", "The sums count the calculated bands' states within 1.2 eV of the band edges, with BoltzTraP2's limit on the Fermi function's argument (fd._FD_XMAX) set to 60. For the second set, our script finds the mean squared velocity at each energy in bins of 0.005 meV, on up to eight randomly shifted k-meshes.", "BoltzTraP2 interpolated the bands from 160 k-points that symmetry leaves distinct, and misses further points near the edges by about 1 meV. The crystal's lattice planes lie up to 9.9 Å apart, so each k-point near a band edge was put on a line of 12 across the zone, at right angles to those planes. As a check, the sums were repeated with lines of half as many, and with a Fourier series that is smoother from one line to the next, each time with other random shifts. That changes the given tables of Seebeck coefficients and conductivities by 4% or less, with a coefficient's size taken as at least 86 μV/K and at most 500.", "The highest power factor is sought among the dopings of 10¹⁷ to 10²¹ per cm³ that give the coefficient the carriers' own sign, and leave the Fermi level within 0.5 eV of the gap. At 300, 600 and 900 K it is still rising at one of those limits.", "The remaining notes are on the crystal's structure and ground state.", "Learned potentials relaxed some other structures of this formula and put them higher, and DFT didn't calculate them, so one may still be lower."]}, "run_times": {"this_property": ["r²SCAN+SOC single point with band energies, 3 runs (36 atoms, 24 k-points): from 38 s (bands at 4 k-points) to 1.9 min (bands at 57 k-points) on 16 vCPUs (AMD EPYC), summing to 3.5 min.", "r²SCAN+SOC single point with band energies (36 atoms, 24 k-points, bands at 117 k-points): 3.7 min on 16 vCPUs (Intel Xeon).", "BoltzTraP2, band interpolation and Boltzmann transport, 3 runs (36 atoms, 58 bands): from 30 s to 48 s (both of those: 160 irreducible k-points) on 4 vCPUs (AMD EPYC), summing to 2.1 min.", "BoltzTraP2, band interpolation and search for valleys (36 atoms, 58 bands, 49 irreducible k-points): 2 s on 4 vCPUs (Intel Xeon).", "Together these used 2.0 vCPU-hours."]}}